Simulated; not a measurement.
{"formula": "Na2PaMoO6", "space_group": "C2/m", "property": "altermagnetism and spin splitting", "method": {"name": "r²SCAN", "program": "dft", "known_error": "Its classing of a given order agreed with a second analysis for all 137 antiferromagnets in our tests, so it is as sure as the calculated order and structure."}, "notes": ["The values leave out spin–orbit coupling.", "The remaining notes are on the crystal's structure and ground state.", "Few compounds of Pa have been made, so a missing competing phase is likelier than usual.", "r²SCAN can choose the wrong magnetic order, or give one to a crystal that really has none."], "caution": "The crystal's structure or ground state is in some doubt; see the notes after the results.", "values": {"is_altermagnet": false, "largest_spin_moment_within_a_sphere_μB": 0.46}, "structure": {"cell": {"a": 9.78, "b": 5.793, "c": 5.642, "beta": 125.21}, "sites": [["Na", "4i", 0.2521, 0, 0.7767], ["Pa", "2a", 0, 0, 0], ["Mo", "2d", 0, 0.5, 0.5], ["O", "4i", 0.2742, 0, 0.3772], ["O", "8j", 0.055, 0.257, 0.7965]], "relaxed_in": "r²SCAN", "starting_structure": "a calculated one from the Alexandria database"}, "ground_state": {"method": "r²SCAN", "program": "dft", "energy_above_hull_meV_per_atom": 116, "magnetic_order": "antiferromagnetic"}, "notes_on_the_results": {"notes": ["In the calculated order, spins are opposed in all of the Mo–Mo pairs at 5.64 Å and in half at 5.68 Å. The real crystal's pattern can be another.", "It isn't an altermagnet, since a translation takes one spin's atoms to the other's, which makes the two spins' bands the same at every k-point. None of the orders that were searched is one.", "The remaining notes are on the crystal's structure and ground state.", "Without a U, the gap in r²SCAN of a compound with moments on an open d shell can be several times too narrow."]}}